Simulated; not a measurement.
{"formula": "KInSe2", "space_group": "C2/c", "property": "the band gap in the modified Becke–Johnson potential, a semilocal stand-in for a hybrid", "method": {"name": "the mBJ potential, starting from the crystal as relaxed in r²SCAN+rVV10", "program": "VASP 6.6.1", "run_in": "mBJ", "in_general": "Tran and Blaha's potential (2009) is made for gaps. It is self-consistent on the ground state's structure and magnetic order, without spin–orbit coupling. In our tests against measured gaps, it erred by 0.2 eV without bias for 29 common s–p semiconductors, where r²SCAN was 0.55 too low. mBJ averaged 0.7 too low for wide-gap insulators, 0.4 for empty d shells and 1.3 for copper(I). Open d shells can be far off. VASP gives the potential and its levels, and our own scripts find the band edges.", "caveats": ["The authors of mBJ fitted its two parameters to the measured band gaps of 23 solids, and this crystal may have been among them."]}, "values": {"band_gap_in_mBJ_in_eV": 2.69, "excess_of_the_least_direct_gap_over_the_band_gap_in_mBJ_in_eV": 0}, "structure": {"cell": {"a": 11.438, "b": 11.441, "c": 15.463, "beta": 98.7}, "sites": [["K", "8f", 0.0174, 0.1684, 0.3853], ["K", "8f", 0.232, 0.416, 0.1218], ["In", "8f", 0.1019, 0.1977, 0.6515], ["In", "8f", 0.146, 0.4461, 0.8425], ["Se", "4e", 0, 0.4131, 0.25], ["Se", "4e", 0, 0.9402, 0.25], ["Se", "8f", 0.0587, 0.3107, 0.9495], ["Se", "8f", 0.1989, 0.0599, 0.5505], ["Se", "8f", 0.238, 0.1737, 0.2596]], "relaxed_in": "r²SCAN+rVV10", "starting_structure": "a measured one from the Crystallography Open Database"}, "notes_on_the_results": {"notes": ["Band gap in mBJ, by VASP, on the structure that r²SCAN+rVV10 gave: 2.69 eV, direct, at Γ.", "The potential's strength c, which follows from the cell's mean of |∇ρ|/ρ, is 1.29. Becke and Johnson's own potential has c = 1.", "Band gap in r²SCAN+rVV10 itself, by our DFT code in the ground state: 2.06 eV, direct, at Γ."]}, "run_times": {"this_calculation": ["VASP, mBJ ground state and band-edge search (32 atoms, 12 k-points): 34 min on 16 vCPUs (AMD EPYC)."]}}